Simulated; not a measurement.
{"formula": "USn3", "space_group": "Pm-3m", "property": "plasma frequency and Fermi velocity", "method": {"name": "r²SCAN", "program": "The DFT code and BoltzTraP2 26.3.1", "known_error": "In our tests on 28 metals, its plasma frequencies missed the measured ones by 13% in the median and were mostly too high, most of all in the magnets Fe and FeSn, at 1.7 and 2.6 times the measured."}, "notes": ["BoltzTraP2 interpolated the bands from 4410 irreducible k-points. The sums over the Fermi surface are at 300 K, without spin–orbit coupling. The plasma frequency is Drude's, unscreened. All electrons are taken to have one mean free path λ, which isn't calculated. Correlations that make electrons heavier are left out.", "In reality an actinide's 5f bands are much changed by spin–orbit coupling and by correlation, which are left out, so these figures are only a rough guide wherever those bands reach the Fermi level.", "These are the figures of the magnetic order that is given, and can change much with that order.", "The remaining notes are on the crystal's structure and ground state.", "A partly filled 5f shell has several states in r²SCAN, and a calculation can end in one that is up to 0.1 eV per atom above the lowest, with another gap and another ranking of the magnetic orders. In our tests, r²SCAN's volumes for metals with moments on uranium ran from 4% too small to 7% too large.", "DFT can miss strong correlation in the 5f bands of uranium, so the real states at the Fermi level may be quite different.", "r²SCAN can give a metal moments that are too large, or that the real one lacks, and can choose the wrong order."], "caution": "The crystal's structure or ground state is in some doubt; see the notes after the results.", "values": {"plasma_frequency_eV": 5.54, "rms_fermi_velocity_1e5_m_per_s": 6.44, "resistivity_times_mean_free_path_1e-16_ohm_m2": 11.4}, "structure": {"cell": {"a": 4.672}, "sites": [["U", "1a", 0, 0, 0], ["Sn", "3c", 0, 0.5, 0.5]], "relaxed_in": "r²SCAN", "starting_structure": "a measured one from the Crystallography Open Database"}, "ground_state": {"method": "r²SCAN", "program": "dft", "energy_above_hull_meV_per_atom": 0, "magnetic_order": "antiferromagnetic"}, "notes_on_the_results": {"notes": ["The remaining notes are on the crystal's structure and ground state.", "The ground state's moments on uranium are the spins alone, without the orbital moments that spin–orbit coupling brings. The real moments on uranium, and their order, may be quite different, and in many such metals they vanish.", "In its magnetic order, a distortion strains the crystal by up to 0.2%, which is averaged out in the structure that is given."]}, "run_times": {"this_property": ["r²SCAN single point with band energies, 15 runs (8 atoms, 432 k-points, spin-polarised): from 21 s (bands at 50 k-points) to 1.9 min (bands at 660 k-points) on 16 vCPUs, summing to 14 min.", "BoltzTraP2, band interpolation and Boltzmann transport, 5 runs (8 atoms, 14 bands): from 6 s (50 irreducible k-points) to 32 s (1,680 irreducible k-points) on 4 vCPUs (AMD EPYC), summing to 68 s.", "BoltzTraP2, band interpolation and Boltzmann transport (8 atoms, 14 bands, 4,410 irreducible k-points): 2.9 min on 32 vCPUs (AMD EPYC).", "Together these used 5.5 vCPU-hours."]}}